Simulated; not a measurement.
{"formula": "Ba8NiIn2", "space_group": "C2/m", "property": "electric field gradients and quadrupole couplings", "method": {"name": "r²SCAN", "program": "dft", "known_error": "In our tests on 74 crystals, none a known magnet or with a U, 83 quadrupole couplings lay typically 10% from the measured ones, but small ones can be far off, and in four salts with nearly degenerate d orbitals Fe's Mössbauer splittings were mostly 1.6 to 3 times too large."}, "notes": ["The gradients are for atoms at rest. Vzz is the tensor's principal value of largest size. A coupling is the size of eQVzz/h, for the isotope's tabulated quadrupole moment Q (Stone, IAEA, INDC(NDS)-0833, 2021). A site's number counts its element's sites in the structure's order.", "Spin–orbit coupling is left out, which can move the gradients at and beside In. In our tests it moved some heavy elements' by next to nothing, and Bi's in Bi₂Se₃ by over half.", "The remaining notes are on the crystal's structure and ground state.", "r²SCAN can give a metal moments that are too large, or that the real one lacks, and can choose the wrong order."], "caution": "Some of these results are doubtful; see the notes after them.", "structure": {"cell": {"a": 26.427, "b": 4.558, "c": 9.354, "beta": 96.26}, "sites": [["Ba", "4i", 0.0982, 0, 0.5435], ["Ba", "4i", 0.1214, 0, 0.0265], ["Ba", "4i", 0.2624, 0, 0.2946], ["Ba", "4i", 0.4879, 0, 0.7821], ["Ni", "2a", 0, 0, 0], ["In", "4i", 0.3417, 0, 0.6762]], "relaxed_in": "r²SCAN", "starting_structure": "a calculated one from the Alexandria database"}, "values": {"sites": {"Ba1": {"Vzz_1e21_V_per_m2": 7.3, "asymmetry": 0.84, "isotope": "137Ba", "quadrupole_coupling_size_MHz": 41.7, "highest_NQR_line_MHz": 23.1}, "Ba2": {"Vzz_1e21_V_per_m2": -4.94, "asymmetry": 0.94, "isotope": "137Ba", "quadrupole_coupling_size_MHz": 28.2, "highest_NQR_line_MHz": 16.0}, "Ba3": {"Vzz_1e21_V_per_m2": null}, "Ba4": {"Vzz_1e21_V_per_m2": -3.49, "asymmetry": 0.57, "isotope": "137Ba", "quadrupole_coupling_size_MHz": 19.9, "highest_NQR_line_MHz": 10.5}, "Ni": {"Vzz_1e21_V_per_m2": null}, "In": {"Vzz_1e21_V_per_m2": 12.2, "asymmetry": 0.22, "Vzz_axis": "along b", "isotope": "115In", "quadrupole_coupling_size_MHz": 228, "highest_NQR_line_MHz": 37.9}}}, "ground_state": {"method": "r²SCAN", "program": "dft", "energy_above_hull_meV_per_atom": 80, "magnetic_order": "ferromagnetic", "kind_of_order_is_decided_in_this_method": false}, "notes_on_the_results": {"notes": ["The run for the nuclei lost most of the crystal's weak moments, so its values aren't those of the magnetic state.", "In 10²¹ V/m², Vzz comes out as −2.92 (asymmetry 0.20) at Ba3 and −1.82 (asymmetry 0.74) at Ni. That isn't given as a value, since it changes much with the k-points.", "At In, a coarser mesh of k-points changes the gradient by 6%.", "By Löwdin's projections, In's p orbital along the axis of Vzz holds 0.65 electrons, and the two across it 0.87 each on average. These counts move charge from anions to cations, so they compare only between sites with like neighbours, and to about 0.03 electron. In our tests such counts followed large changes of a gradient, but not always those of about 10%.", "At Ba1, Ba2 and Ba4, a coarser mesh of k-points may change the gradient by up to a quarter, or by 0.04 × 10²¹ V/m² where it is small.", "Where the asymmetry is near 1, Vzz's sign and axis say little.", "The remaining notes are on the crystal's structure and ground state.", "The magnetic order is undecided, since a rougher run with opposed spins, which are slight within the atomic spheres, ended near or below parallel spins and wasn't followed up."]}, "run_times": {"this_property": ["r²SCAN single point with electric field gradients, 2 runs (11 atoms, spin-polarised): 7.0 min (400 k-points) and 16 min (192 k-points) on 16 vCPUs (AMD EPYC).", "r²SCAN single point (11 atoms, 192 k-points, spin-polarised): 18 min on 16 vCPUs (AMD EPYC).", "Together these used 11 vCPU-hours."]}}